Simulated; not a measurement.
{"material": "amorphous Si₃₃Se₅₇Te₁₀", "family": "infrared chalcogenide glasses", "design": {"base": "Se", "second": "Si", "second_percent": 33, "third": "Te", "third_percent": 10, "fourth": null, "fourth_percent": 0}, "nominal_atomic_percent": {"Se": 57.0, "Si": 33.0, "Te": 10.0}, "method": "One cell of this glass, which learned potentials quenched from the melt and DFT then relaxed. One cell's values scatter about the glass's. The melts were cooled under a load, which was chosen to bring six trial glasses near their measured densities. So fast a quench leaves more disorder than a real glass has, and the composition may really crystallise or unmix. VASP then calculated the cells in r²SCAN+rVV10 at one k-point, without spin. A cell counts as relaxed if no force is over 0.15 eV/Å. A learned potential proposes how the ions follow a strain or a field, and directions in which it slides are pinned. That can leave one cell's modulus a fifth too high. The moduli are Voigt's averages, an upper bound. Neighbours are counted within 0.4 Å of the sum of their covalent radii but not across four-membered rings, and their means are over the atoms. The mean bond length averages each kind of bond's median. The formation energy is from the elements' crystals and molecules, whose runs had their own cutoff and k-meshes, with no correction. The electrons' responses are plain r²SCAN's. The spectrum is of independent electrons on a finer mesh, with the empty bands raised by HSE06's shift. Tauc's line is fitted where α is 100,000 to 400,000 per cm. The index is at 1550 nm, from that spectrum alone. The index leaves out the defects' absorption, below the Tauc gap or under 0.25 eV in r²SCAN. A nearly gapless cell's index can be a fifth from the others'.", "check_against_measurements": {"summary": "Against measurements on chalcogenide films and glasses, this method's mean error, and its root-mean-square error in a change, were: density 3% low and 4% (32 cases, and 1 with no value); Young's modulus 14% low and 20% (32 cases); index 7% high and 11% (18 cases); dielectric constant κ 4% high and 24% (8 cases, and 2 with no value); Tauc gap 22% low and 29% (27 cases). Over amorphous materials of all sorts, they were 1% high and 2% for 50 bond lengths, and 1% high and 13% for 53 coordination numbers. Between like materials the Tauc gap did no better than predicting no change. There were too few cases to judge dielectric constant κ. No formation energy or thermal conductivity was compared.", "properties": {"density": {"bar": "met", "least_change_taken_as_resolved": "10%"}, "Young's modulus": {"bar": "missed, with an error in a change of 20%, against a bar of 13% and 44% for predicting no change", "least_change_taken_as_resolved": "22%"}, "refractive index": {"bar": "missed, with an error in a change of 11%, against a bar of 3.5% and 22% for predicting no change", "least_change_taken_as_resolved": "13%"}, "mean bond length": {"bar": "missed, with an error in a change of 2.7% among films, against a bar of 2% and 22% for predicting no change", "least_change_taken_as_resolved": "4%"}, "mean coordination number": {"bar": "missed, with an error in a change of 13% (15% among films), against a bar of 10% and 69% for predicting no change", "least_change_taken_as_resolved": "17%"}}, "failed": {"Tauc gap, between like materials": "an error in a change of 29%, against a bar of 9% and 24% for predicting no change"}}, "atoms_in_the_cell": {"Se": 57, "Si": 33, "Te": 10}, "density_g_per_cm3": 3.608, "youngs_modulus_gpa": 15.054, "mean_coordination": 2.68, "mean_bond_length_angstrom": 2.332, "formation_energy_ev_per_atom": -0.333, "bulk_modulus_gpa": 12.218, "shear_modulus_gpa": 5.814, "failures": [], "structure_from_the_learned_potential": {"cubic_cell_side_angstrom": 14.537, "positions_angstrom": {"Se": [[1.331, 4.793, 11.636], [0.437, 9.336, 5.131], [10.772, 4.945, 0.774], [9.175, 12.598, 7.656], [5.472, 10.677, 2.072], [5.487, 14.294, 2.113], [14.154, 11.189, 12.61], [12.793, 12.502, 1.366], [3.521, 7.016, 5.394], [12.451, 3.567, 3.871], [8.907, 9.269, 1.744], [7.641, 2.034, 14.413], [7.631, 9.626, 5.029], [11.391, 9.84, 10.216], [3.348, 1.965, 8.881], [4.916, 0.479, 12.85], [0.577, 7.162, 14.212], [0.024, 1.199, 6.934], [9.741, 6.552, 4.048], [1.824, 12.657, 8.043], [7.56, 12.751, 14.276], [6.361, 3.452, 11.068], [11.547, 8.744, 13.892], [8.86, 3.088, 3.005], [7.919, 6.089, 9.356], [8.226, 1.672, 8.337], [7.25, 5.916, 1.151], [5.943, 8.462, 7.936], [3.692, 11.228, 5.184], [9.908, 4.104, 6.776], [3.972, 7.208, 1.561], [12.89, 12.375, 7.778], [4.671, 3.849, 3.297], [8.689, 12.695, 3.281], [10.227, 3.308, 11.088], [8.756, 6.144, 12.675], [1.17, 5.039, 2.718], [13.546, 0.288, 12.967], [12.893, 7.567, 2.491], [3.038, 3.801, 0.022], [5.279, 7.27, 11.987], [1.167, 8.612, 11.15], [3.788, 5.828, 9.083], [10.807, 12.234, 12.748], [13.751, 3.6, 14.322], [8.125, 0.003, 11.329], [0.266, 13.047, 4.532], [11.246, 7.346, 7.874], [11.306, 1.102, 1.242], [12.601, 6.433, 11.246], [2.202, 3.814, 6.113], [1.803, 11.003, 2.031], [11.25, 0.665, 5.899], [4.23, 10.772, 12.929], [6.382, 5.168, 6.321], [3.477, 0.404, 5.405], [11.539, 0.328, 9.726]], "Si": [[10.978, 3.14, 2.154], [14.098, 10.636, 1.654], [2.282, 1.672, 6.887], [12.847, 12.758, 13.629], [5.194, 5.728, 4.491], [6.367, 0.13, 0.06], [4.863, 6.644, 7.239], [8.352, 4.617, 11.047], [12.035, 10.357, 12.347], [5.252, 9.474, 11.365], [9.254, 10.496, 3.638], [12.62, 8.002, 9.572], [6.926, 9.148, 2.921], [0.107, 13.474, 6.773], [11.145, 5.026, 5.053], [1.548, 11.164, 4.314], [7.527, 14.167, 7.236], [13.266, 9.55, 3.571], [9.576, 1.314, 10.213], [3.304, 5.044, 1.914], [9.081, 5.264, 2.283], [5.965, 7.016, 2.697], [13.508, 8.618, 0.525], [3.595, 13.008, 6.621], [13.43, 1.43, 0.404], [1.06, 3.412, 1.125], [0.205, 6.748, 11.985], [6.88, 12.465, 1.889], [2.528, 4.074, 8.356], [9.406, 1.964, 6.303], [7.441, 7.362, 11.228], [11.119, 13.832, 7.72], [6.81, 1.635, 12.341]], "Te": [[3.991, 9.964, 9.23], [2.901, 12.008, 11.134], [7.757, 9.83, 11.083], [0.386, 8.563, 8.723], [7.376, 1.026, 5.148], [5.596, 12.944, 8.242], [11.382, 10.477, 4.963], [12.965, 6.28, 6.268], [0.239, 4.357, 9.349], [0.781, 1.08, 2.005]]}}, "structure_relaxed_by_dft": {"cubic_cell_side_angstrom": 14.559, "positions_angstrom": {"Se": [[1.323, 4.809, 11.679], [0.417, 9.319, 5.029], [10.749, 4.902, 0.758], [9.225, 12.654, 7.651], [5.502, 10.627, 2.041], [5.475, 14.279, 2.138], [14.143, 11.228, 12.56], [12.749, 12.498, 1.324], [3.543, 6.998, 5.464], [12.469, 3.561, 3.878], [8.946, 9.254, 1.776], [7.644, 2.061, 14.513], [7.651, 9.584, 5.061], [11.373, 9.879, 10.164], [3.484, 1.931, 8.905], [4.985, 0.464, 12.888], [0.515, 7.184, 14.182], [0.111, 1.149, 7.015], [9.755, 6.541, 4.035], [1.817, 12.556, 8.048], [7.636, 12.783, 14.375], [6.414, 3.504, 11.165], [11.536, 8.76, 13.812], [8.865, 3.091, 3.058], [7.916, 6.132, 9.399], [8.222, 1.701, 8.358], [7.248, 5.931, 1.143], [5.932, 8.485, 7.996], [3.651, 11.184, 5.091], [9.969, 4.135, 6.828], [3.969, 7.217, 1.628], [12.892, 12.409, 7.79], [4.649, 3.844, 3.354], [8.651, 12.688, 3.379], [10.285, 3.379, 11.055], [8.827, 6.231, 12.698], [1.149, 5.076, 2.755], [13.554, 0.301, 13.005], [12.83, 7.585, 2.4], [3.014, 3.829, 0.062], [5.309, 7.359, 12.033], [1.136, 8.666, 11.099], [3.829, 5.8, 9.145], [10.789, 12.277, 12.695], [13.736, 3.612, 14.369], [8.207, 0.071, 11.396], [0.278, 13.076, 4.538], [11.263, 7.473, 7.763], [11.299, 1.09, 1.256], [12.621, 6.453, 11.175], [2.265, 3.76, 6.165], [1.75, 11.046, 1.937], [11.268, 0.719, 5.9], [4.141, 10.761, 13.007], [6.443, 5.195, 6.354], [3.544, 0.304, 5.463], [11.569, 0.371, 9.724]], "Si": [[10.975, 3.127, 2.18], [14.073, 10.647, 1.593], [2.373, 1.614, 6.935], [12.829, 12.78, 13.599], [5.213, 5.728, 4.54], [6.405, 0.124, 0.106], [4.899, 6.64, 7.302], [8.4, 4.678, 11.095], [12.02, 10.397, 12.291], [5.27, 9.569, 11.448], [9.25, 10.492, 3.676], [12.602, 8.043, 9.522], [6.953, 9.114, 2.939], [0.127, 13.45, 6.795], [11.161, 5.024, 5.062], [1.506, 11.172, 4.233], [7.515, 14.172, 7.26], [13.25, 9.546, 3.499], [9.612, 1.38, 10.216], [3.293, 5.049, 1.968], [9.073, 5.254, 2.279], [5.978, 6.989, 2.727], [13.476, 8.646, 0.447], [3.585, 12.886, 6.619], [13.415, 1.438, 0.421], [1.028, 3.453, 1.153], [0.197, 6.787, 11.934], [6.881, 12.453, 1.934], [2.608, 4.027, 8.411], [9.411, 2.01, 6.34], [7.469, 7.43, 11.27], [11.146, 13.906, 7.717], [6.862, 1.669, 12.416]], "Te": [[3.975, 10.035, 9.283], [2.9, 12.082, 11.17], [7.784, 9.91, 11.15], [0.336, 8.614, 8.674], [7.377, 1.08, 5.183], [5.682, 12.571, 8.078], [11.422, 10.519, 4.93], [12.978, 6.348, 6.193], [0.314, 4.266, 9.385], [0.744, 1.118, 2.04]]}}, "run_times": ["melt and quench on a learned NEP in LAMMPS, and an anneal on PET-MAD-S 1.6, 6 runs (100 atoms): 914 to 1,064 s each on 4 vCPUs (AMD EPYC).", "r²SCAN+rVV10 relaxation in VASP, 6 runs (100 atoms): 555 to 4,322 s each on 16 vCPUs (AMD EPYC, Intel Xeon).", "r²SCAN response to a field in VASP, 4 runs (100 atoms): 977 to 2,390 s each on 16 vCPUs (AMD EPYC, Intel Xeon).", "r²SCAN+rVV10 force constants in VASP, 4 runs (100 atoms): 809 to 1,067 s each on 16 vCPUs (AMD EPYC, Intel Xeon).", "r²SCAN+rVV10 elastic constants in VASP, 6 runs (100 atoms): 781 to 2,957 s each on 16 vCPUs (AMD EPYC, Intel Xeon).", "HSE06 levels in VASP, 4 runs (100 atoms): 199 to 260 s each on 16 vCPUs (AMD EPYC).", "r²SCAN optical spectrum in VASP, 4 runs (100 atoms): 699 to 970 s each on 16 vCPUs (AMD EPYC)."]}